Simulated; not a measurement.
{"formula": "Ag3Al7", "space_group": "P-1", "property": "relaxed structure and formation energy", "method": {"name": "r²SCAN", "program": "dft", "known_error": "On alloys and other crystals with few anions or none in our tests, it missed measured formation enthalpies by 0.05 eV per atom and volumes by 1.5% on average. Its competing phases and elements may have used any of our builds. Put on one zero, their energies agreed within 0.13 meV per atom in nine of ten, but about one magnetic run in fifty ended in another state."}, "notes": ["A learned potential took the relaxation's first steps, and DFT finished it. No distortion of lower symmetry was looked for, except any that an order of spins or orbitals brings, so the crystal may be unstable against one.", "The hull is built from a list of measured and predicted phases of these elements, in the same method. Most of those were relaxed by a learned potential and then loosely by DFT, which in a few left the potential's cell as it was.", "In our tests the cohesive energies of 22 transition metals missed by 0.4 eV per atom on average, and a compound carries its elements' errors in proportion.", "The states at the Fermi level are averaged over about 0.1 eV.", "A label such as Ag1 counts that element's sites, in the structure's order.", "The formation energy is relative to fcc Ag and fcc Al.", "Our list of phases has no other structure of this formula, so none was compared."], "values": {"formation_energy_eV_per_atom": 0.011, "energy_above_hull_meV_per_atom": 37, "cohesive_energy_eV_per_atom": 3.36, "band_gap_eV": 0.0, "states_at_fermi_level_per_eV_per_atom": 0.31, "unenhanced_sommerfeld_coefficient_mJ_per_K2_per_mol_of_atoms": 0.73, "density_g_per_cm3": 5.21, "volume_Å3_per_atom": 16.32, "magnetic_order": "none", "dimensions_of_bonding": 3, "is_polar": false, "nearest_neighbours_Å": {"Al–Al": 2.76, "Ag–Al": 2.78}, "neighbours": {"Ag1": "8 Al at 2.80 to 2.88 Å and 4 Ag (2 at 2.86 and 2 at 2.94 Å) [cuboctahedron]", "Ag2": "8 Al at 2.78 to 2.95 Å and 4 Ag (2 at 2.86, 1 at 2.94 and 1 at 2.97 Å) [cuboctahedron]", "Al1": "2 Ag at 2.78 Å and 10 Al at 2.81 to 2.88 Å [cuboctahedron]", "Al2": "4 Ag (2 at 2.80, 1 at 2.81 and 1 at 2.95 Å) and 8 Al at 2.81 to 2.88 Å [cuboctahedron]", "Al3": "10 Al at 2.76 to 2.88 Å and 2 Ag at 2.81 and 2.88 Å [cuboctahedron]", "Al4": "7 Al at 2.81 to 2.90 Å and 5 Ag at 2.82 to 2.87 Å [cuboctahedron]"}, "lowest_mixture_of_other_formulas": [{"formula": "AgAl", "space_group": "Pmmn", "share_of_atoms": 0.6, "formation_energy_eV_per_atom": -0.043, "structure_is_from": "Alexandria"}, {"formula": "Al", "share_of_atoms": 0.4}], "energy_above_that_mixture_meV_per_atom": 37}, "structure": {"cell": {"a": 4.895, "b": 4.983, "c": 7.458, "alpha": 108.86, "beta": 101.75, "gamma": 99.57}, "sites": [["Ag", "1a", 0, 0, 0], ["Ag", "2i", 0.3098, 0.6131, 0.1099], ["Al", "1f", 0.5, 0, 0.5], ["Al", "2i", 0.0971, 0.1913, 0.6985], ["Al", "2i", 0.1981, 0.4055, 0.4027], ["Al", "2i", 0.3982, 0.79, 0.7988]], "relaxed_in": "r²SCAN", "before_relaxation": {"source": "a calculated one from the Alexandria database", "space_group": "P-1", "cell": {"a": 4.98, "b": 4.991, "c": 7.556, "alpha": 108.78, "beta": 101.87, "gamma": 99.39}, "sites": [["Ag", "1a", 0, 0, 0], ["Ag", "2i", 0.3107, 0.6125, 0.111], ["Al", "1f", 0.5, 0, 0.5], ["Al", "2i", 0.0956, 0.1921, 0.6985], ["Al", "2i", 0.1961, 0.4047, 0.4033], ["Al", "2i", 0.3979, 0.7901, 0.7984]]}}, "notes_on_the_results": {"notes": ["The relaxed crystal is itself among the listed phases, one from Alexandria.", "No lower state came from starting with parallel spins."]}, "run_times": {"relaxation_and_ground_state": ["The learned potential PET-MAD, first guess at the structure, which DFT may not use (10 atoms): 12 s on 4 vCPUs (Intel Xeon).", "r²SCAN single point (10 atoms, 72 k-points, spin-polarised): 15 s on 4 vCPUs (AMD EPYC).", "r²SCAN single point, 4 runs (10 atoms): from 6 s (216 k-points, light settings) to 13 s (600 k-points) on 16 vCPUs, summing to 41 s.", "r²SCAN relaxation, 2 runs (10 atoms): 14 s (280 k-points, 7 steps) and 26 s (600 k-points, 6 steps) on 16 vCPUs (AMD EPYC).", "r²SCAN single point with band energies (10 atoms, 300 k-points, bands at 762 k-points): 16 s on 16 vCPUs (AMD EPYC).", "Together these used 28 vCPU-minutes."]}}